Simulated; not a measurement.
{"formula": "PrMg", "space_group": "Pm-3m", "property": "Bader charges", "method": {"name": "r²SCAN, with Bader's analysis of the density", "program": "our DFT code", "known_error": "In our tests on ten compounds of lanthanides with 4f in the core, our DFT code's charge on the lanthanide was 0.03 to 0.08 e higher than VASP's, and no other element's differed by more."}, "notes": ["A Bader charge is not an oxidation state: in a salt it's usually smaller, and in an alloy it also counts how the atoms share the space.", "Our own script averages the atoms' charges, and gives any maximum of the density on a bond between two like atoms of a non-metal or metalloid to those atoms.", "Electrons between the atoms, as in an electride, count as an atom's unless the density has a maximum there.", "The remaining notes are on the crystal's structure and ground state.", "Pr is calculated as trivalent, with its 4f electrons held in the core, so their moment and levels are left out. Its PAW file is pslibrary's, regenerated with an added f projector that was set by agreement with VASP."], "caution": "The crystal's structure or ground state is in some doubt; see the notes after the results.", "structure": {"cell": {"a": 3.923}, "sites": [["Pr", "1a", 0, 0, 0], ["Mg", "1b", 0.5, 0.5, 0.5]], "relaxed_in": "r²SCAN", "starting_structure": "a measured one from the Crystallography Open Database"}, "values": {"mean_charges_e": {"Pr": 0.6, "Mg": -0.6}, "mean_basin_volumes_Å3": {"Pr": 31.5, "Mg": 28.9}}, "ground_state": {"method": "r²SCAN", "program": "our DFT code", "energy_above_hull_meV_per_atom": 0, "magnetic_order_without_4f_moments": "none"}, "notes_on_the_results": {"notes": ["The remaining notes are on the crystal's structure and ground state.", "Learned potentials relaxed some other structures of this formula and put them higher, and DFT didn't calculate them, so one may still be lower."]}, "run_times": {"this_property": ["Our DFT code, r²SCAN single point with Bader charges (2 atoms, 3,456 k-points): 6 s on 4 vCPUs (AMD EPYC)."]}}